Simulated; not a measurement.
{"formula": "BiScS3", "space_group": "P2_1/m", "property": "point defect", "of": {"defect": "Sm on Bi's site"}, "method": {"name": "HSE06 supercell at one k-point, with the atoms held where r²SCAN+rVV10 left them after a search in PBEsol, and corrected for its size, with the 4f electrons of Sm held in the core, as many as Sm³⁺ has", "program": "VASP 6.6.1, with our DFT code for the band gap and the permittivities, and pydefect 0.10.1 for the correction", "known_error": "This sort of defect wasn't checked systematically, but donors' levels deeper than 0.1 eV were 0.3 eV from measured ones on average, and anion vacancies' 0.5 eV; any level at which the 4f shell of Sm gains or loses an electron is missing, and so is any charge that needs one."}, "notes": ["Charges from +4 to −2 were calculated, in a supercell of 50 atoms whose images lie 10.0 Å apart. There, at one mean-value k-point, away from Γ, VASP relaxed 23 defect structures with PBEsol, and then, with r²SCAN+rVV10, the best at each charge that the defect held. A relaxation stops, often at its first step in the second functional, once it is predicted to gain under 4 meV more in the first or 8 meV in the second, and that gain is counted. One that runs out of steps may have up to 50 meV left. The size correction (after Kumagai and Oba) uses a static permittivity of 13 to 47 by axis.", "The 4f electrons of Sm are held in the core, so any band edge, level or trapping that they would bring is left out.", "An electron that might trap itself beside it wasn't sought. This Sm has no valence electron left to give once the defect's charge is 0, so at +2 the further holes are on the host's atoms. Only the nearest neighbours are listed, so longer bonds may be left out.", "The remaining notes are on the crystal's structure and ground state.", "Without spin–orbit coupling, the gap in r²SCAN+rVV10 of a compound of Pb, Bi or Po can be far wider than the real one, as it is in PbTe and Bi₂Te₃.", "With spin–orbit coupling a gap in r²SCAN+rVV10 is usually too narrow, so it needn't be nearer the real one than the gap without."], "caution": "Some of these results are doubtful; see the notes after them.", "values": {"host_band_gap_eV": 1.81, "stable_charges": null, "transition_levels": [{"charges": "+2/0", "above_valence_band_eV": null, "below_conduction_band_eV": null}]}, "structure": {"cell": {"a": 6.365, "b": 3.831, "c": 10.6, "beta": 103.85}, "sites": [["Bi", "2e", 0.1316, 0.25, 0.1599], ["Sc", "2e", 0.2622, 0.25, 0.5174], ["S", "2e", 0.5184, 0.25, 0.3557], ["S", "2e", 0.7262, 0.25, 0.9698], ["S", "2e", 0.9536, 0.25, 0.6301]], "relaxed_in": "r²SCAN+rVV10", "starting_structure": "a calculated one from the Alexandria database"}, "ground_state": {"method": "r²SCAN+rVV10", "program": "our DFT code", "energy_above_hull_meV_per_atom": 50, "magnetic_order": "none"}, "notes_on_the_results": {"notes": ["VASP then ran HSE06 on three of the defect's structures and on the perfect cell, with the atoms held. Those are the states that were stable in r²SCAN or might become so, and the hybrid hasn't tested any other charge. The valence-band top is the perfect cell's highest level, moved by r²SCAN's step from its k-point to the true top, and the gap of 1.8 eV is HSE06's by our DFT code. These values leave out spin–orbit coupling, which narrows the ground state's gap by 0.29 eV.", "As the Fermi level rises through the gap, the defect's charge seems to go from +2 to 0. (+2/0) isn't settled: at a charge of +1, its electron might trap itself in so polar a crystal, and no distortion that would trap it was calculated. Whatever that state's energy, the charges +2 and 0 cross 0.00 eV above the valence-band top and 1.81 eV below the conduction-band bottom. The charge of 0 may not be stable at all, since the state at a charge of +1 may lie lower. No negative state was found to be stable in the gap.", "Counting from the valence-band top, the study from r²SCAN+rVV10's energies, in the same gap, has no level in the gap.", "At a charge of 0, it has 6 S at 2.75 to 2.90 Å, where Bi had 6 S at 2.64 to 3.08 Å. At a charge of +2, it has 6 S at 2.75 to 3.01 Å, where Bi had 6 S at 2.64 to 3.08 Å, and lies 0.7 Å off the site, and 2 S atoms have moved 0.9 Å off their sites, and two S have formed a bond of 2.08 Å."]}, "run_times": {"this_property": ["Our DFT code, r²SCAN single point, 2 runs (10 atoms): 9 s (36 k-points) and 20 s (150 k-points) on 4 vCPUs (AMD EPYC).", "Our DFT code, r²SCAN single point with band energies (10 atoms, 36 k-points, bands at 101 k-points): 8 s on 16 vCPUs (AMD EPYC).", "Our DFT code, r²SCAN single point with band energies, 2 runs (10 atoms, 36 k-points): 10 s (bands at 24 k-points) and 13 s (bands at 10 k-points) on 4 vCPUs (AMD EPYC).", "Our DFT code, HSE06 single point with band energies (10 atoms, 60 k-points, bands at 1 k-point): 2.0 min on 16 vCPUs (AMD EPYC).", "Our DFT code, r²SCAN single point with band energies (10 atoms, 80 k-points, bands at 4 k-points): 11 s on 4 vCPUs (AMD EPYC).", "Our DFT code, r²SCAN DFPT Γ-point phonons, permittivity and Born charges with their ground state (10 atoms, 60 k-points, further k-points of its own for the field's response): 32 s on 16 vCPUs (AMD EPYC).", "pydefect, finite-size charge corrections, 29 runs: 2 to 7 s each on 4 vCPUs (AMD EPYC), summing to 96 s.", "Its runs, timed or not, include those on the perfect crystal, and the semilocal search for the defect's structures."]}}